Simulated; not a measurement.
{"formula": "Sr2ZnSbP", "space_group": "Cmc2_1", "property": "band gap", "method": {"name": "HSE06, without phonons or spin–orbit coupling, but for the values that name the coupling", "program": "dft"}, "notes": ["HSE06's band edges were sought on its k-mesh, at points where the ground state's bands lie at or near their edges, and where its own levels pointed to a narrower gap. So a place that symmetry doesn't fix is usually taken from those bands, and is only rough.", "The change that spin–orbit coupling makes to the gap is from HSE06 made self-consistent with it.", "Coordinates of k are in the reciprocal axes of the conventional cell."], "structure": {"cell": {"a": 4.351, "b": 18.385, "c": 7.192}, "sites": [["Sr", "4a", 0, 0.0115, 0], ["Sr", "4a", 0, 0.1925, 0.2413], ["Zn", "4a", 0, 0.3741, 0.0696], ["Sb", "4a", 0, 0.1657, 0.7455], ["P", "4a", 0, 0.4282, 0.7765]], "relaxed_in": "r²SCAN+rVV10", "starting_structure": "a calculated one, made by putting other elements into a structure from the Materials Project or the Crystallography Open Database and relaxing it with the learned potential PET-OMat"}, "values": {"band_gap_eV": 0.67, "gap_type": "indirect", "valence_top_at": "Γ", "conduction_bottom_at": "near k = (0.49, 0, 0)", "least_direct_gap_eV": 1.42, "least_direct_gap_at": "near k = (0, 0.28, 0)", "band_gap_with_spin_orbit_eV": 0.63, "least_direct_gap_with_spin_orbit_eV": 1.38}, "ground_state": {"method": "r²SCAN+rVV10", "program": "dft", "energy_above_hull_meV_per_atom": 0, "band_gap_eV": 0.35, "band_gap_with_spin_orbit_eV": 0.32, "magnetic_order": "none"}, "notes_on_the_results": {"on_the_method": {"known_error": "In our tests on 27 semiconductors to which it gave under 1 eV, HSE06 missed the measured gap by 0.2 eV on average."}}, "run_times": {"this_property": ["HSE06 single point with band energies, 2 runs (10 atoms, bands at 2 k-points): 28 s (36 k-points) and 29 s (48 k-points) on 16 vCPUs (AMD EPYC).", "HSE06+SOC single point with band energies (10 atoms, 36 k-points, bands at 2 k-points): 3.5 min on 16 vCPUs (AMD EPYC).", "Together these used 72 vCPU-minutes."]}}